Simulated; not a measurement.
{"material": "GdSi on GaAs(110)", "family": "semiconductors under one contact", "design": {"semiconductor": "GaAs", "face": "(110)", "contact": "GdSi"}, "name": "GdSi on GaAs(110)", "semiconductor": "GaAs", "semiconductor_face": "(110)", "contact": "GdSi", "contact_structure": "FeB type", "contact_space_group": "Pnma", "spin": "none, so any magnetic order is left out", "terminating_element": null, "segregated_element": null, "method": "Periodic cells of alternating semiconductor and contact, each with two interfaces and its own orientation of the contact, which takes the strain. The learned potential PET-MAD chose each cell's endings and arrangement. Our DFT code then relaxed all but the semiconductor's middle in r²SCAN (PAW, 480 eV). A barrier joins r²SCAN's Fermi level to the bulk's HSE06 band edges through the electrostatic potential in that middle, with spin–orbit coupling in the valence edge. It and the interface energy are means of the cell's two interfaces. The interface energy is against the bulk semiconductor and the strained contact, whose strain energy is the learned potential's, at the chemical potentials given, which are in the middle of any range that is left free, and against the pure element for any added atoms. That with no reservoir has each cell at the potentials that favour it least, of those that the two crystals allow. A relaxation has settled once its forces are under 0.12 eV/Å and the next step promises under 0.03 eV, or once they are under 0.35 eV/Å and two steps have gained under 0.03 eV.", "check_against_measurements": {"summary": "The calculated electron barriers were compared with 84 published values, for cleanly laid metals and a few silicides on 16 semiconductors, and their difference between two semiconductors under one contact was 0.42 eV off (root mean square), or 0.38 eV without two partly finished cases. Diamond, SiC, GaN and ZnO were then set aside, as their barriers had been 0.6 to 1.2 eV off in separate checks of changing the contact, and on the other eleven it was 0.30 eV off, against 0.58 eV for predicting none, with barriers that were 0.16 eV too low on average, and nearly 0.4 eV on ZnS, ZnTe and CdTe. The difference between two contacts on one III–V crystal was worse than predicting none, and so was that between two nitrides or other such compounds on Si or Ge. On Ge, counting a later comparison, six of the seven contacts that were calculated under 0.35 eV measure 0.49 to 0.60. The ordered alloys, InAs, GaSb, AlSb, AlP, BP, BAs, BeTe, CdSe, the polar faces of CdS, compound contacts on any of these but Si and Ge, hole barriers, interface energies and the effect of changing the face are unchecked.", "properties": {"electron barrier": {"bar": "missed, with an error in a change of 0.42 eV, against a bar of 0.40 and 1.50 for predicting no change, once two partly finished cases are counted", "least_change_taken_as_resolved": "0.45 eV"}}, "failed": {"a barrier's change between two contacts on one III–V crystal": "an error in a change of 0.22 eV, against a bar of 0.40 and 0.17 for predicting no change", "a barrier's change between two nitrides or other such compounds on Si or Ge": "an error in a change of 0.36 eV, against a bar of 0.40 and 0.26 for predicting no change"}}, "known_limit": "Where our DFT code holds a lanthanide's 4f shell in the core, it uses pslibrary's PAW files with an added f projector. That projector was set by agreement with VASP, so a repeat in VASP isn't wholly independent.", "notes": ["arsenic's chemical potential is against its layers as r²SCAN relaxed them, which lie much further apart than in grey arsenic", "the 4f electrons of Gd are held in the core, as for a trivalent atom", "every interface is clean and at 0 K; the search lets the outer 3 to 4 Å of each crystal mix, which for a reactive metal can take up most or all of the contact, as that may be only 11 Å thick", "the search is short and can miss the lowest arrangement, and the barriers have no image lowering or band bending", "the k-mesh is shifted to leave out the zone's centre, so states at a band's very edge aren't sampled; a negative barrier means that the Fermi level lies in the band, and its size is rough", "VASP supplied the band edges' small steps from the k-mesh to the true extrema, and the spin–orbit shift", "the learned potential was given Y in place of Gd"], "caution": "Some of these results are doubtful; see the notes after them.", "electron_barrier_eV": 0.33, "hole_barrier_eV": 0.9, "hse06_band_gap_eV": 1.23, "interface_energy_J_per_m2": -0.65, "interface_energy_with_no_reservoir_J_per_m2": 0.63, "values_are": "means over the cells", "cells_without_a_result": 0, "barrier_standard_error_eV": 0.29, "barrier_standard_error_is": "from the difference between a cell's two interfaces", "chemical_potentials_against_the_elements_eV": {"Ga": -0.45, "As": -0.45, "Gd": -0.91, "Si": -0.91}, "cells": [{"contact_face": "(100)", "contact_strains_percent": [3.9, -1.5], "area_angstrom2": 45.5, "formula": "As30Ga26Gd19Si12", "electron_barrier_eV": 0.21, "hole_barrier_eV": 1.02, "interface_energy_J_per_m2": -0.86, "rough_electron_barriers_at_the_semiconductors_upper_and_lower_faces_from_the_field_in_its_middle_eV": [-0.35, 0.77], "k_mesh": [4, 4, 1], "largest_force_eV_per_angstrom": 0.09, "relaxation_settled": true, "thickest_mixed_layer_angstrom": 2.0, "contact_atoms": 31, "contact_atoms_over_3.6_angstrom_from_the_semiconductors": 20, "structure_from_the_learned_potential": {"lattice_angstrom": [[4.01, 5.671, 0.0], [-4.01, 5.671, 0.0], [2.014, 0.191, 43.603]], "species": ["Si", "Si", "Si", "Si", "Gd", "Gd", "Gd", "Gd", "As", "As", "Ga", "Ga", "Gd", "Gd", "As", "As", "As", "As", "Ga", "Ga", "Ga", "Ga", "As", "As", "Ga", "As", "Ga", "As", "Ga", "As", "Ga", "As", "Ga", "As", "Ga", "As", "Ga", "As", "Ga", "As", "Ga", "As", "Ga", "As", "Ga", "As", "Ga", "As", "Ga", "As", "Ga", "As", "As", "As", "Ga", "Ga", "Ga", "As", "As", "Ga", "Ga", "Ga", "As", "As", "Gd", "As", "As", "Gd", "Gd", "Gd", "Gd", "Si", "Si", "Si", "Si", "Gd", "Gd", "Gd", "Gd", "Si", "Si", "Si", "Si", "Gd", "Gd", "Gd", "Gd"], "cartesian_positions_angstrom": [[-2.022, 4.507, -18.61], [1.988, 4.507, -18.609], [-0.017, 8.727, -17.962], [-0.016, 3.056, -17.962], [-0.016, 11.612, -16.924], [-0.016, 5.942, -16.924], [1.988, 8.8, -15.858], [1.988, 3.13, -15.858], [-2.021, 6.059, -14.826], [1.989, 6.059, -14.826], [-2.002, 4.079, -13.146], [2.008, 4.079, -13.146], [-0.012, 7.165, -12.774], [-0.012, 1.495, -12.773], [0.002, 4.298, -11.782], [0.002, 9.968, -11.782], [2.007, 7.131, -10.216], [-2.003, 7.131, -10.216], [0.002, 5.702, -9.806], [0.002, 11.373, -9.806], [2.009, 8.459, -8.103], [-2.001, 8.459, -8.103], [0.004, 4.198, -7.94], [0.004, 9.868, -7.94], [0.0, 0.0, -6.015], [-2.005, 7.088, -6.015], [0.0, 5.671, -6.015], [2.005, 7.088, -6.015], [2.005, 2.835, -4.01], [0.0, 9.924, -4.01], [-2.005, 2.835, -4.01], [0.0, 4.253, -4.01], [-4.01, 5.671, -2.005], [-2.005, 7.088, -2.005], [0.0, 5.671, -2.005], [2.005, 7.088, -2.005], [2.005, 2.835, 0.0], [0.0, 9.924, 0.0], [-2.005, 2.835, 0.0], [0.0, 4.253, 0.0], [0.0, 0.0, 2.005], [-2.005, 7.088, 2.005], [0.0, 5.671, 2.005], [2.005, 7.088, 2.005], [-2.005, 8.506, 4.01], [0.0, 9.924, 4.01], [-2.005, 2.835, 4.01], [0.0, 4.253, 4.01], [0.0, 0.0, 6.015], [-2.005, 7.088, 6.015], [0.0, 5.671, 6.015], [2.005, 7.088, 6.015], [-0.002, 4.198, 7.999], [-0.001, 9.944, 8.086], [-1.969, 8.499, 7.992], [1.966, 8.497, 7.993], [-0.006, 5.62, 9.922], [-2.027, 7.076, 10.038], [2.018, 7.072, 10.038], [-0.002, 11.265, 10.16], [1.873, 2.957, 11.985], [-1.882, 2.954, 11.989], [-0.007, 4.354, 12.129], [-0.006, 10.051, 12.298], [-0.006, 7.023, 12.603], [-2.136, 7.41, 14.239], [2.12, 7.408, 14.24], [-2.062, 4.586, 14.907], [2.043, 4.584, 14.908], [-0.007, 7.491, 16.238], [-0.007, 1.83, 16.29], [-0.007, 4.712, 17.103], [-0.006, 10.379, 17.114], [2.012, 3.298, 17.824], [-2.025, 3.298, 17.825], [1.992, 6.143, 18.905], [-2.004, 6.143, 18.905], [-0.007, 3.31, 20.007], [-0.007, 8.982, 20.017], [-0.005, 0.434, 21.105], [-0.005, 6.102, 21.107], [1.999, 7.533, 21.707], [-2.013, 7.533, 21.707], [1.997, 4.656, 22.796], [-2.012, 4.656, 22.796], [-0.008, 1.823, 23.914], [-0.008, 7.494, 23.913]]}, "structure_relaxed_in_r2scan": {"lattice_angstrom": [[4.01, 5.671, 0.0], [-4.01, 5.671, 0.0], [2.01, 0.192, 43.742]], "species": ["Si", "Si", "Si", "Si", "Gd", "Gd", "Gd", "Gd", "As", "As", "Ga", "Ga", "Gd", "Gd", "As", "As", "As", "As", "Ga", "Ga", "Ga", "Ga", "As", "As", "Ga", "As", "Ga", "As", "Ga", "As", "Ga", "As", "Ga", "As", "Ga", "As", "Ga", "As", "Ga", "As", "Ga", "As", "Ga", "As", "Ga", "As", "Ga", "As", "Ga", "As", "Ga", "As", "As", "As", "Ga", "Ga", "Ga", "As", "As", "Ga", "Ga", "Ga", "As", "As", "Gd", "As", "As", "Gd", "Gd", "Gd", "Gd", "Si", "Si", "Si", "Si", "Gd", "Gd", "Gd", "Gd", "Si", "Si", "Si", "Si", "Gd", "Gd", "Gd", "Gd"], "cartesian_positions_angstrom": [[-2.017, 4.513, -18.638], [1.993, 4.512, -18.639], [-0.012, 8.752, -18.04], [-0.011, 3.081, -18.04], [-0.011, 11.644, -16.941], [-0.012, 5.973, -16.941], [1.994, 8.87, -15.869], [1.994, 3.2, -15.868], [-2.015, 6.066, -14.807], [1.995, 6.065, -14.808], [-2.01, 4.093, -13.114], [1.999, 4.094, -13.114], [-0.006, 7.118, -12.785], [-0.007, 1.447, -12.785], [-0.005, 4.284, -11.746], [-0.005, 9.954, -11.746], [2.003, 7.12, -10.179], [-2.007, 7.12, -10.179], [-0.002, 5.71, -9.782], [-0.002, 11.381, -9.782], [2.004, 8.46, -8.108], [-2.006, 8.46, -8.108], [-0.001, 4.192, -7.921], [-0.001, 9.863, -7.921], [0.0, 0.0, -6.015], [-2.005, 7.088, -6.015], [0.0, 5.671, -6.015], [2.005, 7.088, -6.015], [2.005, 2.835, -4.01], [0.0, 9.924, -4.01], [-2.005, 2.835, -4.01], [0.0, 4.253, -4.01], [-4.01, 5.671, -2.005], [-2.005, 7.088, -2.005], [0.0, 5.671, -2.005], [2.005, 7.088, -2.005], [2.005, 2.835, 0.0], [0.0, 9.924, 0.0], [-2.005, 2.835, 0.0], [0.0, 4.253, 0.0], [0.0, 0.0, 2.005], [-2.005, 7.088, 2.005], [0.0, 5.671, 2.005], [2.005, 7.088, 2.005], [-2.005, 8.506, 4.01], [0.0, 9.924, 4.01], [-2.005, 2.835, 4.01], [0.0, 4.253, 4.01], [0.0, 0.0, 6.015], [-2.005, 7.088, 6.015], [0.0, 5.671, 6.015], [2.005, 7.088, 6.015], [-0.002, 4.195, 7.976], [-0.002, 9.946, 8.061], [-1.972, 8.489, 8.01], [1.968, 8.489, 8.01], [-0.004, 5.614, 9.918], [-2.024, 7.074, 10.013], [2.016, 7.074, 10.014], [-0.004, 11.273, 10.149], [1.883, 2.948, 11.967], [-1.894, 2.947, 11.968], [-0.006, 4.338, 12.11], [-0.006, 10.1, 12.293], [-0.006, 7.009, 12.616], [-2.164, 7.361, 14.208], [2.151, 7.361, 14.208], [-2.04, 4.55, 14.8], [2.027, 4.55, 14.8], [-0.007, 7.504, 16.188], [-0.007, 1.83, 16.276], [-0.007, 4.712, 17.093], [-0.007, 10.388, 17.116], [2.005, 3.338, 17.765], [-2.019, 3.338, 17.764], [1.992, 6.177, 18.885], [-2.006, 6.177, 18.885], [-0.007, 3.352, 19.998], [-0.007, 9.022, 20.012], [-0.007, 0.449, 21.129], [-0.007, 6.117, 21.128], [1.999, 7.559, 21.715], [-2.011, 7.559, 21.715], [1.995, 4.654, 22.843], [-2.008, 4.654, 22.843], [-0.006, 1.824, 23.971], [-0.006, 7.497, 23.969]]}}, {"contact_face": "(010)", "contact_strains_percent": [0.2, -1.5], "area_angstrom2": 45.5, "formula": "As28Ga24Gd17Si12", "electron_barrier_eV": 0.45, "hole_barrier_eV": 0.78, "interface_energy_J_per_m2": -0.44, "rough_electron_barriers_at_the_semiconductors_upper_and_lower_faces_from_the_field_in_its_middle_eV": [0.3, 0.59], "depth_of_the_deepest_atom_whose_bonding_differs_from_the_bulks_angstrom": 4.0, "k_mesh": [6, 4, 1], "largest_force_eV_per_angstrom": 0.042, "relaxation_settled": true, "thickest_mixed_layer_angstrom": 2.2, "contact_atoms": 29, "contact_atoms_over_3.6_angstrom_from_the_semiconductors": 16, "structure_from_the_learned_potential": {"lattice_angstrom": [[0.0, 5.671, 0.0], [-8.019, 0.0, 0.0], [-0.194, -0.019, 40.482]], "species": ["Si", "Gd", "Gd", "Si", "As", "Gd", "Gd", "As", "As", "Ga", "As", "Ga", "As", "Ga", "As", "Ga", "Ga", "Ga", "As", "As", "Ga", "As", "Ga", "As", "Ga", "As", "Ga", "As", "Ga", "As", "Ga", "As", "Ga", "As", "Ga", "As", "Ga", "As", "Ga", "As", "Ga", "As", "Ga", "As", "Ga", "As", "Ga", "As", "As", "As", "Ga", "Ga", "Ga", "Ga", "As", "As", "Gd", "Gd", "Gd", "As", "As", "Gd", "Si", "Gd", "Si", "Si", "Gd", "Gd", "Si", "Gd", "Si", "Si", "Gd", "Si", "Gd", "Gd", "Si", "Gd", "Si", "Si", "Gd"], "cartesian_positions_angstrom": [[-7.399, 5.448, -16.455], [-0.324, 2.701, -16.316], [-4.412, 1.328, -16.313], [-3.352, 4.291, -16.433], [-2.475, 2.482, -14.454], [-5.611, 4.309, -14.379], [-1.526, 5.447, -14.26], [-6.483, 1.506, -14.25], [-7.958, 4.28, -12.13], [-2.023, 2.888, -12.016], [-3.961, 4.403, -12.052], [-6.001, 2.686, -11.996], [-1.994, 1.392, -10.054], [-8.01, 5.632, -10.082], [-6.021, 1.4, -9.962], [-4.02, 5.67, -9.999], [-1.991, 2.823, -8.03], [-6.02, 2.866, -7.991], [-0.006, 4.263, -8.034], [-3.996, 4.245, -8.009], [-4.01, 0.0, -6.015], [-6.015, 1.418, -6.015], [0.0, 0.0, -6.015], [-2.005, 1.418, -6.015], [-2.005, 2.835, -4.01], [-4.01, 4.253, -4.01], [-6.015, 2.835, -4.01], [0.0, 4.253, -4.01], [0.0, 0.0, -2.005], [-2.005, 1.418, -2.005], [-4.01, 0.0, -2.005], [-6.015, 1.418, -2.005], [-6.015, 2.835, 0.0], [0.0, 4.253, 0.0], [-2.005, 2.835, 0.0], [-4.01, 4.253, 0.0], [-4.01, 0.0, 2.005], [-6.015, 1.418, 2.005], [0.0, 0.0, 2.005], [-2.005, 1.418, 2.005], [-2.005, 2.835, 4.01], [-4.01, 4.253, 4.01], [-6.015, 2.835, 4.01], [0.0, 4.253, 4.01], [0.0, 0.0, 6.015], [-2.005, 1.418, 6.015], [-4.01, 0.0, 6.015], [-6.015, 1.418, 6.015], [-8.031, 4.282, 8.023], [-4.037, 4.302, 8.093], [-6.02, 2.759, 8.002], [-2.049, 2.799, 8.035], [-0.447, 5.735, 10.092], [-2.741, 4.743, 10.3], [-2.307, 1.7, 10.233], [-6.321, 1.684, 10.214], [-5.872, 4.467, 10.48], [-0.601, 2.644, 12.364], [-4.522, 1.498, 12.482], [-3.758, 4.403, 12.492], [-7.676, 5.421, 12.571], [-1.781, 5.529, 14.506], [-6.809, 1.408, 14.581], [-5.788, 4.136, 14.52], [-2.754, 2.566, 14.617], [-3.483, 4.106, 16.433], [-4.592, 1.242, 16.451], [-0.58, 2.757, 16.466], [-7.497, 5.561, 16.438], [-5.746, 4.075, 18.355], [-2.859, 2.701, 18.381], [-6.868, 1.297, 18.379], [-1.742, 5.595, 18.358], [-3.486, 4.132, 20.269], [-4.604, 1.239, 20.289], [-0.601, 2.757, 20.283], [-7.499, 5.533, 20.263], [-5.758, 4.082, 22.183], [-2.864, 2.738, 22.221], [-6.877, 1.273, 22.196], [-1.758, 5.598, 22.178]]}, "structure_relaxed_in_r2scan": {"lattice_angstrom": [[0.0, 5.671, 0.0], [-8.019, 0.0, 0.0], [-0.24, 0.011, 40.595]], "species": ["Si", "Gd", "Gd", "Si", "As", "Gd", "Gd", "As", "As", "Ga", "As", "Ga", "As", "Ga", "As", "Ga", "Ga", "Ga", "As", "As", "Ga", "As", "Ga", "As", "Ga", "As", "Ga", "As", "Ga", "As", "Ga", "As", "Ga", "As", "Ga", "As", "Ga", "As", "Ga", "As", "Ga", "As", "Ga", "As", "Ga", "As", "Ga", "As", "As", "As", "Ga", "Ga", "Ga", "Ga", "As", "As", "Gd", "Gd", "Gd", "As", "As", "Gd", "Si", "Gd", "Si", "Si", "Gd", "Gd", "Si", "Gd", "Si", "Si", "Gd", "Si", "Gd", "Gd", "Si", "Gd", "Si", "Si", "Gd"], "cartesian_positions_angstrom": [[-7.321, 5.483, -16.466], [-0.349, 2.749, -16.356], [-4.433, 1.311, -16.345], [-3.28, 4.309, -16.467], [-2.561, 2.559, -14.479], [-5.519, 4.228, -14.41], [-1.422, 5.529, -14.268], [-6.593, 1.419, -14.288], [-7.969, 4.262, -12.105], [-2.024, 2.922, -11.987], [-3.953, 4.418, -12.028], [-6.013, 2.703, -11.985], [-2.006, 1.391, -10.042], [-8.023, 5.63, -10.074], [-6.031, 1.393, -9.966], [-4.027, 5.676, -9.975], [-1.996, 2.823, -8.034], [-6.031, 2.863, -8.0], [-0.014, 4.264, -8.024], [-4.004, 4.24, -7.999], [-4.01, 0.0, -6.015], [-6.015, 1.418, -6.015], [0.0, 0.0, -6.015], [-2.005, 1.418, -6.015], [-2.005, 2.835, -4.01], [-4.01, 4.253, -4.01], [-6.015, 2.835, -4.01], [0.0, 4.253, -4.01], [0.0, 0.0, -2.005], [-2.005, 1.418, -2.005], [-4.01, 0.0, -2.005], [-6.015, 1.418, -2.005], [-6.015, 2.835, 0.0], [0.0, 4.253, 0.0], [-2.005, 2.835, 0.0], [-4.01, 4.253, 0.0], [-4.01, 0.0, 2.005], [-6.015, 1.418, 2.005], [0.0, 0.0, 2.005], [-2.005, 1.418, 2.005], [-2.005, 2.835, 4.01], [-4.01, 4.253, 4.01], [-6.015, 2.835, 4.01], [0.0, 4.253, 4.01], [0.0, 0.0, 6.015], [-2.005, 1.418, 6.015], [-4.01, 0.0, 6.015], [-6.015, 1.418, 6.015], [-8.036, 4.301, 8.025], [-4.015, 4.287, 8.077], [-6.029, 2.788, 7.987], [-2.036, 2.785, 8.036], [-0.455, 5.799, 10.122], [-2.616, 4.509, 10.341], [-2.39, 1.66, 10.227], [-6.326, 1.738, 10.211], [-5.865, 4.524, 10.472], [-0.654, 2.75, 12.327], [-4.531, 1.494, 12.473], [-3.708, 4.391, 12.564], [-7.558, 5.539, 12.668], [-1.721, 5.607, 14.554], [-6.845, 1.426, 14.599], [-5.761, 4.159, 14.565], [-2.785, 2.621, 14.613], [-3.455, 4.164, 16.5], [-4.606, 1.278, 16.474], [-0.601, 2.806, 16.513], [-7.475, 5.581, 16.513], [-5.741, 4.107, 18.418], [-2.906, 2.725, 18.434], [-6.893, 1.34, 18.424], [-1.738, 5.633, 18.409], [-3.447, 4.161, 20.33], [-4.616, 1.269, 20.361], [-0.602, 2.809, 20.325], [-7.47, 5.587, 20.324], [-5.754, 4.12, 22.247], [-2.9, 2.756, 22.273], [-6.907, 1.358, 22.244], [-1.743, 5.65, 22.233]]}}], "notes_on_the_results": {"notes": ["in cells 1 and 2 the two interfaces together are rich in the semiconductor's anions, as the search could choose among a face's endings and add atoms; a real contact with fewer to draw on could have another barrier", "at electron barriers under 0.23 eV the Fermi level is inside r²SCAN's own conduction band, whose electrons may hold the barrier up", "in all of its cells the two crystals have mixed, so the interface isn't abrupt: the barrier there is that of the mixed layer found, and not of the contact's own crystal and face, and the interface energy includes the heat of that reaction, as far as this thin cell and short search let it go", "the search could add or remove atoms at the chemical potentials given, as if from a reservoir, and the interface energy includes what that gained; had the two crystals been their only source, with pure elements left over, the same cells would give 0.63 J/m², or less if those elements reacted in turn", "the calculated gap is 0.2 to 0.4 eV narrower than the measured one"]}, "run_times": ["structure search with the learned potential PET-MAD, 4 runs (81 to 181 atoms): 366 to 987 s each on 16 vCPUs (AMD EPYC, Intel Xeon).", "r²SCAN relaxation in our DFT code, 2 runs (81 to 87 atoms): 119 to 250 s each on 16 vCPUs (AMD EPYC, Intel Xeon).", "r²SCAN single point in our DFT code, 2 runs (81 to 87 atoms): 239 to 433 s each on 16 vCPUs (AMD EPYC)."]}